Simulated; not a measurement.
{"series": "As on the Ga site of In₀.₅Ga₀.₅As in a stack of In₀.₅Ga₀.₅As on InP(001), by its depth at interface 1, the (001) interface of In₀.₅Ga₀.₅As under InP", "what_changes": "its depth, and with it the local bonds and strain, and the potential of any built-in field, which in a glass is an accident of this small cell", "about": "These values are gathered from the members' own records, and the series may have further members that aren't given here. A pair of members is compared in the methods that have both. The methods disagree on it if two put it in opposite orders, each by more than any stated margin, and it's otherwise too close to tell if one is within that margin. Signs are counted likewise. A percentage is null where the mean size is within the margin. Agreement between methods doesn't show that they're right.", "quantities": [{"quantity": "the level +2/+1, in eV over the valence edge of In₀.₅Ga₀.₅As", "methods_and_checks": ["Plane-wave PAW DFT, with waves that fade out about a cutoff of 510 eV and end at 561, the one k-point (¼, ¼, ¼) and 0.01 eV of Gaussian smearing. The meta-GGA r²SCAN and the screened hybrid HSE06 each relaxed all the atoms, at a fixed lattice. Each cell is a periodic stack of 200 to 350 atoms or so, and a charge's images are corrected for in a model of layered dielectrics. Each charge has the lowest form that a search found near that site with the charge kept at the defect. Where a level lies outside the stack's gap, one of its charges is only metastable, and may lie several eV over a form that gives its carrier to the bands. A layer's band edges are calculated apart, in the same functional on a k-mesh, and lined up by the potential at its inner atoms. They are the bulk material's, and lack a thin layer's confinement, though a monolayer's are those of the lone sheet. A crystal's have r²SCAN's shift from spin–orbit coupling, which nothing else has, and a glass's lie in the tails of its bands. Against 10 measured levels of dangling bonds at Si and SiC under SiO₂, HSE06 was 0.58 eV off on average (28% of the gap). That failed our check, as it did no better between like cases than predicting no change. On Si its +1/0 levels were on average 0.31 eV too low (28%), and its 0/−1 levels 0.13 eV too high (12%). On SiC those of a C adatom over a second-layer C, which may not be the measured centre, were 2.01 eV too high (62%). Against 46 measured levels of main-group defects in bulk crystals, placed in the middle of such stacks' channels, HSE06 gave a value for 43, and was 0.13 eV off on average (7% of the gap). That missed our marks, but beat predicting no change between like cases. Against 24 measured levels of transition metals placed likewise, HSE06 was 0.18 eV off on average (13% of the gap). That passed our check. Against 7 measured valence offsets of heterojunctions, HSE06 was 0.12 eV off on average (23% of their size). That missed our marks, but beat predicting no change between like cases. HSE06's isotropic hyperfine couplings were a median of 22% from 9 measured ones. That missed our marks, but beat predicting no change between like cases."], "members": [{"member": "8.1 Å into the In₀.₅Ga₀.₅As from interface 1, the (001) interface of In₀.₅Ga₀.₅As under InP (at Ga63, which was bonded to four As)", "HSE06": 0.17, "HISS": 0.32, "TASK": 0.11, "r²SCAN": -0.06}, {"member": "5.2 Å into the In₀.₅Ga₀.₅As from interface 1, the (001) interface of In₀.₅Ga₀.₅As under InP (at Ga80, which was bonded to four As)", "HSE06": 0.19, "HISS": 0.34, "TASK": 0.13, "r²SCAN": -0.05}, {"member": "2.3 Å into the In₀.₅Ga₀.₅As from interface 1, the (001) interface of In₀.₅Ga₀.₅As under InP (at Ga95, which was bonded to four As)", "HSE06": 0.17, "HISS": 0.31, "TASK": 0.1, "r²SCAN": -0.07}], "agreement": {"margin": 0.05, "HISS against HSE06": {"on_each_member's_sign": {"agree": 3, "disagree": 0}, "on_each_pair's_order": {"agree": 0, "disagree": 0, "too_close_to_tell": 3}, "mean_difference": 0.147, "mean_absolute_difference_as_percent_of_the_mean_size": 83.0, "mean_absolute_difference_in_changes_between_members_as_percent_of_their_mean_size": null}, "TASK against HSE06": {"on_each_member's_sign": {"agree": 3, "disagree": 0}, "on_each_pair's_order": {"agree": 0, "disagree": 0, "too_close_to_tell": 3}, "mean_difference": -0.0633, "mean_absolute_difference_as_percent_of_the_mean_size": 35.8, "mean_absolute_difference_in_changes_between_members_as_percent_of_their_mean_size": null}, "r²SCAN against HSE06": {"on_each_member's_sign": {"agree": 0, "disagree": 2, "too_close_to_tell": 1}, "on_each_pair's_order": {"agree": 0, "disagree": 0, "too_close_to_tell": 3}, "mean_difference": -0.237, "mean_absolute_difference_as_percent_of_the_mean_size": 134.0, "mean_absolute_difference_in_changes_between_members_as_percent_of_their_mean_size": null}}}, {"quantity": "the level +1/0, in eV over the valence edge of In₀.₅Ga₀.₅As", "methods_and_checks": ["Plane-wave PAW DFT, with waves that fade out about a cutoff of 510 eV and end at 561, the one k-point (¼, ¼, ¼) and 0.01 eV of Gaussian smearing. The meta-GGA r²SCAN and the screened hybrid HSE06 each relaxed all the atoms, at a fixed lattice. Each cell is a periodic stack of 200 to 350 atoms or so, and a charge's images are corrected for in a model of layered dielectrics. Each charge has the lowest form that a search found near that site with the charge kept at the defect. Where a level lies outside the stack's gap, one of its charges is only metastable, and may lie several eV over a form that gives its carrier to the bands. A layer's band edges are calculated apart, in the same functional on a k-mesh, and lined up by the potential at its inner atoms. They are the bulk material's, and lack a thin layer's confinement, though a monolayer's are those of the lone sheet. A crystal's have r²SCAN's shift from spin–orbit coupling, which nothing else has, and a glass's lie in the tails of its bands. Against 10 measured levels of dangling bonds at Si and SiC under SiO₂, HSE06 was 0.58 eV off on average (28% of the gap). That failed our check, as it did no better between like cases than predicting no change. On Si its +1/0 levels were on average 0.31 eV too low (28%), and its 0/−1 levels 0.13 eV too high (12%). On SiC those of a C adatom over a second-layer C, which may not be the measured centre, were 2.01 eV too high (62%). Against 46 measured levels of main-group defects in bulk crystals, placed in the middle of such stacks' channels, HSE06 gave a value for 43, and was 0.13 eV off on average (7% of the gap). That missed our marks, but beat predicting no change between like cases. Against 24 measured levels of transition metals placed likewise, HSE06 was 0.18 eV off on average (13% of the gap). That passed our check. Against 7 measured valence offsets of heterojunctions, HSE06 was 0.12 eV off on average (23% of their size). That missed our marks, but beat predicting no change between like cases. HSE06's isotropic hyperfine couplings were a median of 22% from 9 measured ones. That missed our marks, but beat predicting no change between like cases."], "members": [{"member": "8.1 Å into the In₀.₅Ga₀.₅As from interface 1, the (001) interface of In₀.₅Ga₀.₅As under InP (at Ga63, which was bonded to four As)", "HSE06": 0.46, "HISS": 0.63, "TASK": 0.43, "r²SCAN": 0.23}, {"member": "5.2 Å into the In₀.₅Ga₀.₅As from interface 1, the (001) interface of In₀.₅Ga₀.₅As under InP (at Ga80, which was bonded to four As)", "HSE06": 0.48, "HISS": 0.66, "TASK": 0.45, "r²SCAN": 0.25}, {"member": "2.3 Å into the In₀.₅Ga₀.₅As from interface 1, the (001) interface of In₀.₅Ga₀.₅As under InP (at Ga95, which was bonded to four As)", "HSE06": 0.46, "HISS": 0.64, "TASK": 0.43, "r²SCAN": 0.24}], "agreement": {"margin": 0.05, "HISS against HSE06": {"on_each_member's_sign": {"agree": 3, "disagree": 0}, "on_each_pair's_order": {"agree": 0, "disagree": 0, "too_close_to_tell": 3}, "mean_difference": 0.177, "mean_absolute_difference_as_percent_of_the_mean_size": 37.9, "mean_absolute_difference_in_changes_between_members_as_percent_of_their_mean_size": null}, "TASK against HSE06": {"on_each_member's_sign": {"agree": 3, "disagree": 0}, "on_each_pair's_order": {"agree": 0, "disagree": 0, "too_close_to_tell": 3}, "mean_difference": -0.03, "mean_absolute_difference_as_percent_of_the_mean_size": 6.4, "mean_absolute_difference_in_changes_between_members_as_percent_of_their_mean_size": null}, "r²SCAN against HSE06": {"on_each_member's_sign": {"agree": 3, "disagree": 0}, "on_each_pair's_order": {"agree": 0, "disagree": 0, "too_close_to_tell": 3}, "mean_difference": -0.227, "mean_absolute_difference_as_percent_of_the_mean_size": 48.6, "mean_absolute_difference_in_changes_between_members_as_percent_of_their_mean_size": null}}}, {"quantity": "the formation energy of charge +2, in eV, with atoms exchanged with their elements and the Fermi level at the valence edge of In₀.₅Ga₀.₅As", "methods_and_checks": ["Plane-wave PAW DFT, with waves that fade out about a cutoff of 510 eV and end at 561, the one k-point (¼, ¼, ¼) and 0.01 eV of Gaussian smearing. The meta-GGA r²SCAN and the screened hybrid HSE06 each relaxed all the atoms, at a fixed lattice. Each cell is a periodic stack of 200 to 350 atoms or so, and a charge's images are corrected for in a model of layered dielectrics. Each charge has the lowest form that a search found near that site with the charge kept at the defect. Where a level lies outside the stack's gap, one of its charges is only metastable, and may lie several eV over a form that gives its carrier to the bands. A layer's band edges are calculated apart, in the same functional on a k-mesh, and lined up by the potential at its inner atoms. They are the bulk material's, and lack a thin layer's confinement, though a monolayer's are those of the lone sheet. A crystal's have r²SCAN's shift from spin–orbit coupling, which nothing else has, and a glass's lie in the tails of its bands. Against 10 measured levels of dangling bonds at Si and SiC under SiO₂, HSE06 was 0.58 eV off on average (28% of the gap). That failed our check, as it did no better between like cases than predicting no change. On Si its +1/0 levels were on average 0.31 eV too low (28%), and its 0/−1 levels 0.13 eV too high (12%). On SiC those of a C adatom over a second-layer C, which may not be the measured centre, were 2.01 eV too high (62%). Against 46 measured levels of main-group defects in bulk crystals, placed in the middle of such stacks' channels, HSE06 gave a value for 43, and was 0.13 eV off on average (7% of the gap). That missed our marks, but beat predicting no change between like cases. Against 24 measured levels of transition metals placed likewise, HSE06 was 0.18 eV off on average (13% of the gap). That passed our check. Against 7 measured valence offsets of heterojunctions, HSE06 was 0.12 eV off on average (23% of their size). That missed our marks, but beat predicting no change between like cases. HSE06's isotropic hyperfine couplings were a median of 22% from 9 measured ones. That missed our marks, but beat predicting no change between like cases."], "members": [{"member": "8.1 Å into the In₀.₅Ga₀.₅As from interface 1, the (001) interface of In₀.₅Ga₀.₅As under InP (at Ga63, which was bonded to four As)", "HSE06": 1.63, "HISS": 1.53, "r²SCAN": 1.99}, {"member": "5.2 Å into the In₀.₅Ga₀.₅As from interface 1, the (001) interface of In₀.₅Ga₀.₅As under InP (at Ga80, which was bonded to four As)", "HSE06": 1.6, "HISS": 1.5, "r²SCAN": 1.97}, {"member": "2.3 Å into the In₀.₅Ga₀.₅As from interface 1, the (001) interface of In₀.₅Ga₀.₅As under InP (at Ga95, which was bonded to four As)", "HSE06": 1.66, "HISS": 1.56, "r²SCAN": 2.03}], "agreement": {"margin": 0.05, "all methods": {"on_each_member's_sign": {"agree": 3, "disagree": 0}, "on_each_pair's_order": {"agree": 1, "disagree": 0, "too_close_to_tell": 2}}, "HISS against HSE06": {"on_each_member's_sign": {"agree": 3, "disagree": 0}, "on_each_pair's_order": {"agree": 1, "disagree": 0, "too_close_to_tell": 2}, "mean_difference": -0.1, "mean_absolute_difference_as_percent_of_the_mean_size": 6.1, "mean_absolute_difference_in_changes_between_members_as_percent_of_their_mean_size": null}, "r²SCAN against HSE06": {"on_each_member's_sign": {"agree": 3, "disagree": 0}, "on_each_pair's_order": {"agree": 1, "disagree": 0, "too_close_to_tell": 2}, "mean_difference": 0.367, "mean_absolute_difference_as_percent_of_the_mean_size": 22.5, "mean_absolute_difference_in_changes_between_members_as_percent_of_their_mean_size": null}}}, {"quantity": "the formation energy of charge +1, in eV, with atoms exchanged with their elements and the Fermi level at the valence edge of In₀.₅Ga₀.₅As", "methods_and_checks": ["Plane-wave PAW DFT, with waves that fade out about a cutoff of 510 eV and end at 561, the one k-point (¼, ¼, ¼) and 0.01 eV of Gaussian smearing. The meta-GGA r²SCAN and the screened hybrid HSE06 each relaxed all the atoms, at a fixed lattice. Each cell is a periodic stack of 200 to 350 atoms or so, and a charge's images are corrected for in a model of layered dielectrics. Each charge has the lowest form that a search found near that site with the charge kept at the defect. Where a level lies outside the stack's gap, one of its charges is only metastable, and may lie several eV over a form that gives its carrier to the bands. A layer's band edges are calculated apart, in the same functional on a k-mesh, and lined up by the potential at its inner atoms. They are the bulk material's, and lack a thin layer's confinement, though a monolayer's are those of the lone sheet. A crystal's have r²SCAN's shift from spin–orbit coupling, which nothing else has, and a glass's lie in the tails of its bands. Against 10 measured levels of dangling bonds at Si and SiC under SiO₂, HSE06 was 0.58 eV off on average (28% of the gap). That failed our check, as it did no better between like cases than predicting no change. On Si its +1/0 levels were on average 0.31 eV too low (28%), and its 0/−1 levels 0.13 eV too high (12%). On SiC those of a C adatom over a second-layer C, which may not be the measured centre, were 2.01 eV too high (62%). Against 46 measured levels of main-group defects in bulk crystals, placed in the middle of such stacks' channels, HSE06 gave a value for 43, and was 0.13 eV off on average (7% of the gap). That missed our marks, but beat predicting no change between like cases. Against 24 measured levels of transition metals placed likewise, HSE06 was 0.18 eV off on average (13% of the gap). That passed our check. Against 7 measured valence offsets of heterojunctions, HSE06 was 0.12 eV off on average (23% of their size). That missed our marks, but beat predicting no change between like cases. HSE06's isotropic hyperfine couplings were a median of 22% from 9 measured ones. That missed our marks, but beat predicting no change between like cases."], "members": [{"member": "8.1 Å into the In₀.₅Ga₀.₅As from interface 1, the (001) interface of In₀.₅Ga₀.₅As under InP (at Ga63, which was bonded to four As)", "HSE06": 1.8, "HISS": 1.84, "r²SCAN": 1.93}, {"member": "5.2 Å into the In₀.₅Ga₀.₅As from interface 1, the (001) interface of In₀.₅Ga₀.₅As under InP (at Ga80, which was bonded to four As)", "HSE06": 1.8, "HISS": 1.84, "r²SCAN": 1.92}, {"member": "2.3 Å into the In₀.₅Ga₀.₅As from interface 1, the (001) interface of In₀.₅Ga₀.₅As under InP (at Ga95, which was bonded to four As)", "HSE06": 1.83, "HISS": 1.87, "r²SCAN": 1.96}], "agreement": {"margin": 0.05, "all methods": {"on_each_member's_sign": {"agree": 3, "disagree": 0}, "on_each_pair's_order": {"agree": 0, "disagree": 0, "too_close_to_tell": 3}}, "HISS against HSE06": {"on_each_member's_sign": {"agree": 3, "disagree": 0}, "on_each_pair's_order": {"agree": 0, "disagree": 0, "too_close_to_tell": 3}, "mean_difference": 0.04, "mean_absolute_difference_as_percent_of_the_mean_size": 2.2, "mean_absolute_difference_in_changes_between_members_as_percent_of_their_mean_size": null}, "r²SCAN against HSE06": {"on_each_member's_sign": {"agree": 3, "disagree": 0}, "on_each_pair's_order": {"agree": 0, "disagree": 0, "too_close_to_tell": 3}, "mean_difference": 0.127, "mean_absolute_difference_as_percent_of_the_mean_size": 7.0, "mean_absolute_difference_in_changes_between_members_as_percent_of_their_mean_size": null}}}, {"quantity": "the formation energy of charge 0, in eV, with atoms exchanged with their elements", "methods_and_checks": ["Plane-wave PAW DFT, with waves that fade out about a cutoff of 510 eV and end at 561, the one k-point (¼, ¼, ¼) and 0.01 eV of Gaussian smearing. The meta-GGA r²SCAN and the screened hybrid HSE06 each relaxed all the atoms, at a fixed lattice. Each cell is a periodic stack of 200 to 350 atoms or so, and a charge's images are corrected for in a model of layered dielectrics. Each charge has the lowest form that a search found near that site with the charge kept at the defect. Where a level lies outside the stack's gap, one of its charges is only metastable, and may lie several eV over a form that gives its carrier to the bands. A layer's band edges are calculated apart, in the same functional on a k-mesh, and lined up by the potential at its inner atoms. They are the bulk material's, and lack a thin layer's confinement, though a monolayer's are those of the lone sheet. A crystal's have r²SCAN's shift from spin–orbit coupling, which nothing else has, and a glass's lie in the tails of its bands. Against 10 measured levels of dangling bonds at Si and SiC under SiO₂, HSE06 was 0.58 eV off on average (28% of the gap). That failed our check, as it did no better between like cases than predicting no change. On Si its +1/0 levels were on average 0.31 eV too low (28%), and its 0/−1 levels 0.13 eV too high (12%). On SiC those of a C adatom over a second-layer C, which may not be the measured centre, were 2.01 eV too high (62%). Against 46 measured levels of main-group defects in bulk crystals, placed in the middle of such stacks' channels, HSE06 gave a value for 43, and was 0.13 eV off on average (7% of the gap). That missed our marks, but beat predicting no change between like cases. Against 24 measured levels of transition metals placed likewise, HSE06 was 0.18 eV off on average (13% of the gap). That passed our check. Against 7 measured valence offsets of heterojunctions, HSE06 was 0.12 eV off on average (23% of their size). That missed our marks, but beat predicting no change between like cases. HSE06's isotropic hyperfine couplings were a median of 22% from 9 measured ones. That missed our marks, but beat predicting no change between like cases."], "members": [{"member": "8.1 Å into the In₀.₅Ga₀.₅As from interface 1, the (001) interface of In₀.₅Ga₀.₅As under InP (at Ga63, which was bonded to four As)", "HSE06": 2.26, "HISS": 2.48, "r²SCAN": 2.16}, {"member": "5.2 Å into the In₀.₅Ga₀.₅As from interface 1, the (001) interface of In₀.₅Ga₀.₅As under InP (at Ga80, which was bonded to four As)", "HSE06": 2.27, "HISS": 2.49, "r²SCAN": 2.17}, {"member": "2.3 Å into the In₀.₅Ga₀.₅As from interface 1, the (001) interface of In₀.₅Ga₀.₅As under InP (at Ga95, which was bonded to four As)", "HSE06": 2.29, "HISS": 2.51, "r²SCAN": 2.2}], "agreement": {"margin": 0.05, "all methods": {"on_each_member's_sign": {"agree": 3, "disagree": 0}, "on_each_pair's_order": {"agree": 0, "disagree": 0, "too_close_to_tell": 3}}, "HISS against HSE06": {"on_each_member's_sign": {"agree": 3, "disagree": 0}, "on_each_pair's_order": {"agree": 0, "disagree": 0, "too_close_to_tell": 3}, "mean_difference": 0.22, "mean_absolute_difference_as_percent_of_the_mean_size": 9.7, "mean_absolute_difference_in_changes_between_members_as_percent_of_their_mean_size": null}, "r²SCAN against HSE06": {"on_each_member's_sign": {"agree": 3, "disagree": 0}, "on_each_pair's_order": {"agree": 0, "disagree": 0, "too_close_to_tell": 3}, "mean_difference": -0.0967, "mean_absolute_difference_as_percent_of_the_mean_size": 4.3, "mean_absolute_difference_in_changes_between_members_as_percent_of_their_mean_size": null}}}]}